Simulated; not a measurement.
{"formula": "Mn3Co20B6", "space_group": "Fm-3m", "property": "orbital make-up of the electronic states", "method": {"name": "r²SCAN, with Löwdin's projections of the states", "program": "our DFT code", "known_error": "In our tests on 61 crystals, our DFT code and VASP agreed within 0.05 eV on a centre and 1 point on a share nine times in ten, but another choice of orbitals often changes a share by 10 to 60% of itself, and typically moves a centre by 0.1 eV, or by 0.3 for an early metal's d and 0.7 for a metal's p."}, "notes": ["Our DFT code projects the states on free atoms' orbitals, made orthogonal by Löwdin's method, and our own script averages over energy, so counts and shares are approximate.", "A shell's centre is the mean energy of the middle 80% of its filled states, over all its element's atoms, and its marks are the means around their 10% and 90% points. Its count includes its share of the bonds, so a formally empty shell has one too.", "Energies are from the Fermi level, and states are counted down to −12 eV, or −17 for B 2p. A shell may have gaps between its marks, so its centre is a mean and needn't be a level. Weight in a distant band can pull a mark far out, and the centre too.", "Densities of states are of both spins, and are converged to about 5%, except beside narrow peaks and in dips. Those at the Fermi level are averaged over about 0.1 eV, so beside a steep edge they take in its tail.", "The rest of the states lies in shells that aren't named, such as most elements' outer s, or in no orbital, as between the atoms. Most metals' empty p shells aren't projected on, so their neighbours' counts and shares take in part of that weight.", "The remaining notes are on the crystal's structure and ground state.", "r²SCAN puts the magnetic metals Cr, Fe and Co too low in energy beside many of their compounds, so one that has been made can seem unstable, most of all where that element is among its competing phases.", "r²SCAN can give a metal moments that are too large, or that the real one lacks, and can choose the wrong order."], "values": {"filled_shells": {"Mn 3d": {"electrons_per_atom": 5.7, "centre_eV": -2.26, "lower_mark_eV": -4.4, "upper_mark_eV": -0.7}, "Co 3d": {"electrons_per_atom": 7.8, "centre_eV": -2.5, "lower_mark_eV": -4.8, "upper_mark_eV": -0.6}, "B 2p": {"electrons_per_atom": 2.9, "centre_eV": -4.7, "lower_mark_eV": -6.7, "upper_mark_eV": -2.0}}, "states_at_the_fermi_level_per_eV_per_atom": 0.75, "mean_states_per_eV_per_atom_in_ranges_from_the_fermi_level": {"−1.5 to 0 eV": 1.16, "−0.3 to 0 eV": 1.14, "0 to 0.3 eV": 0.57, "0 to 1.5 eV": 0.66}, "shares_at_the_fermi_level_percent": {"Co 3d": 80, "B 2p": 7, "Mn 3d": 5, "the rest": 8}, "states_at_the_fermi_level_per_eV_per_atom_of_its_element": {"Mn 3d": 0.35, "Co 3d": 0.87, "B 2p": 0.27}}, "structure": {"cell": {"a": 10.435}, "sites": [["Mn", "4a", 0, 0, 0], ["Mn", "8c", 0.25, 0.25, 0.25], ["Co", "32f", 0.3833, 0.3833, 0.3833], ["Co", "48h", 0, 0.173, 0.173], ["B", "24e", 0.2702, 0, 0]], "relaxed_in": "r²SCAN", "starting_structure": "a calculated one from the Materials Project"}, "ground_state": {"method": "r²SCAN", "program": "our DFT code", "energy_above_hull_meV_per_atom": 44, "magnetic_order": "ferromagnetic"}, "notes_on_the_results": {"notes": ["Within 1.5 eV of the Fermi level the density of states, per eV and atom and averaged over about 0.1 eV, is highest (1.70) at the lower end of that range. Within 1.5 eV of the Fermi level it is lowest (0.48) at +0.95 eV."]}, "run_times": {"this_property": ["Our DFT code, r²SCAN single point with density of states (29 atoms, 6×6×6 k-mesh, 11×11×11 k-mesh for the density of states, spin-polarised): 51 s on 16 vCPUs (AMD EPYC)."]}}